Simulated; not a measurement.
{"formula": "Hf3Si2", "space_group": "P4/mbm", "property": "relaxed structure and ground state", "method": {"name": "vdW-DF2", "program": "VASP 6.6.1", "in_general": "The crystal is relaxed with density functional theory in VASP, a plane-wave PAW code, using vdW-DF2, a nonlocal van der Waals functional, with spin. DFT starts from a learned potential's guess (PET-MAD or PET-OMat) where that lies near the starting structure, and from the starting structure too where the guess goes far. A few collinear magnetic orders are tried wherever a moment survives, and the relaxation keeps the starting symmetry unless such an order lowers it. All this is at 0 K, for perfectly ordered crystals, without zero-point energy, spin–orbit coupling or a Hubbard U. VASP gives the energies, forces and stresses, and our own optimiser moves the atoms and the cell, with the stress corrected for the finite cutoff."}, "structure": {"cell": {"a": 7.12, "c": 3.742}, "sites": [["Hf", "2a", 0, 0, 0], ["Hf", "4h", 0.1735, 0.6735, 0.5], ["Si", "4g", 0.3757, 0.8757, 0]], "relaxed_in": "vdW-DF2", "starting_structure": "a calculated one from the Materials Project", "before_relaxation": {"space_group": "P4/mbm", "cell": {"a": 6.99, "c": 3.663}, "sites": [["Hf", "2a", 0, 0, 0], ["Hf", "4h", 0.1732, 0.6732, 0.5], ["Si", "4g", 0.3764, 0.8764, 0]]}}, "values": {"volume_Å3_per_atom": 18.97, "density_g_per_cm3": 10.36, "formation_energy_eV_per_atom": -0.526, "band_gap_eV": 0.0, "magnetic_order": "none"}, "notes_on_the_results": {"notes": ["Relaxed Hf₃Si₂: space group P4/mbm, 10 atoms in the primitive cell, 18.97 Å³ per atom, 10.36 g/cm³", "Neighbours: Hf1 has 4 Si at 2.82 Å and 10 Hf (8 at 3.23 and 2 at 3.74 Å). Hf2 has 6 Si (2 at 2.77 and 4 at 2.85 Å) and 11 Hf at 3.23 to 3.74 Å. Si has 1 Si at 2.50 Å and 8 Hf (2 at 2.77, 2 at 2.82 and 4 at 2.85 Å).", "Formation energy: −0.526 eV per atom, from hcp Hf (space group P6_3/mmc) and Si (space group Fd-3m).", "Magnetism: no moments. No lower state came from starting with parallel spins.", "Band gap (vdW-DF2): none, so it is a metal. The density of states at the Fermi level, averaged over about 0.1 eV, is 0.71 per eV per atom."]}, "run_times": {"this_calculation": ["VASP, vdW-DF2 single point, 4 runs (10 atoms): from 55 s (24 k-points, spin-polarised, light settings) to 4.4 min (160 k-points, light settings) on 16 vCPUs (AMD EPYC), summing to 8.2 min.", "The learned potential PET-OMat, finite-difference Hessian to precondition DFT's relaxation (10 atoms): 17 s on 4 vCPUs (Intel Xeon).", "VASP, vdW-DF2 relaxation (10 atoms, 108 k-points, 4 steps): 5.6 min on 16 vCPUs (AMD EPYC).", "VASP, vdW-DF2 single point with band energies (10 atoms, 224 k-points, bands at 74 k-points): 3.4 min on 16 vCPUs (AMD EPYC).", "Together these used 4.6 vCPU-hours."]}}